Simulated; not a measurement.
{"formula": "V2WIr5", "space_group": "Pbam", "property": "relaxed structure and formation energy", "method": {"name": "r²SCAN", "program": "dft", "known_error": "On alloys and other crystals with few anions or none in our tests, it missed measured formation enthalpies by 0.05 eV per atom and volumes by 1.5% on average. Its competing phases and elements may have used any of our builds. Put on one zero, their energies agreed within 0.13 meV per atom in nine of ten, but about one magnetic run in fifty ended in another state."}, "notes": ["A learned potential took the relaxation's first steps, and DFT finished it. No distortion of lower symmetry was looked for, except any that an order of spins or orbitals brings, so the crystal may be unstable against one.", "The values with spin–orbit coupling rest on a further run, with no atom moved. All the others leave it out.", "The hull is built from a list of measured and predicted phases of these elements, in the same method. Most of those were relaxed by a learned potential and then loosely by DFT, which in a few left the potential's cell as it was.", "In our tests the cohesive energies of 22 transition metals missed by 0.4 eV per atom on average, and a compound carries its elements' errors in proportion.", "The states at the Fermi level are averaged over about 0.1 eV.", "A label such as Ir1 counts that element's sites, in the structure's order.", "The formation energy is relative to bcc V, bcc W and fcc Ir.", "Our list of phases has no other structure of this formula, so none was compared."], "values": {"formation_energy_eV_per_atom": -0.443, "energy_above_hull_meV_per_atom": 61, "cohesive_energy_eV_per_atom": 7.06, "band_gap_eV": 0.0, "states_at_fermi_level_per_eV_per_atom": 0.58, "unenhanced_sommerfeld_coefficient_mJ_per_K2_per_mol_of_atoms": 1.38, "density_g_per_cm3": 18.38, "volume_Å3_per_atom": 14.08, "magnetic_order": "none", "formation_energy_with_spin_orbit_eV_per_atom": -0.442, "band_gap_with_spin_orbit_eV": 0.0, "states_at_fermi_level_with_spin_orbit_per_eV_per_atom": 0.6, "dimensions_of_bonding": 3, "is_polar": false, "nearest_neighbours_Å": {"V–Ir": 2.67, "W–Ir": 2.7}, "neighbours": {"V": "10 Ir at 2.67 to 2.76 Å and 2 W at 2.76 Å [cuboctahedron]", "W": "8 Ir (4 at 2.70 and 4 at 2.71 Å) and 4 V at 2.76 Å [cuboctahedron]", "Ir1": "4 V at 2.70 Å, 2 W at 2.71 Å and 6 Ir at 2.72 Å [cuboctahedron]", "Ir2": "4 V at 2.67 to 2.76 Å, 2 W at 2.70 Å and 6 Ir (2 at 2.71 and 4 at 2.72 Å) [cuboctahedron]", "Ir3": "4 V (2 at 2.68 and 2 at 2.70 Å), 1 W at 2.71 Å and 7 Ir (4 at 2.71 and 3 at 2.72 Å) [cuboctahedron]"}, "shortest_distances_of_other_pairs_Å": {"V–V": 3.78, "W–W": 3.83}, "lowest_mixture_of_other_formulas": [{"formula": "VIr3", "space_group": "P6_3/mmc", "share_of_atoms": 0.5, "formation_energy_eV_per_atom": -0.554, "structure_is_from": "the Materials Project"}, {"formula": "VIr", "space_group": "Cmmm", "share_of_atoms": 0.25, "formation_energy_eV_per_atom": -0.605, "structure_is_from": "the Materials Project"}, {"formula": "WIr", "space_group": "Pmma", "share_of_atoms": 0.25, "formation_energy_eV_per_atom": -0.301, "structure_is_from": "the Materials Project"}], "energy_above_that_mixture_meV_per_atom": 61}, "structure": {"cell": {"a": 5.423, "b": 10.851, "c": 3.829}, "sites": [["V", "4g", 0.2378, 0.3716, 0], ["W", "2b", 0, 0, 0.5], ["Ir", "2d", 0, 0.5, 0.5], ["Ir", "4g", 0.2458, 0.1244, 0], ["Ir", "4h", 0.0069, 0.7507, 0.5]], "relaxed_in": "r²SCAN", "before_relaxation": {"source": "a calculated one from the Alexandria database", "space_group": "Pbam", "cell": {"a": 5.456, "b": 10.919, "c": 3.866}, "sites": [["V", "4g", 0.2399, 0.3724, 0], ["W", "2b", 0, 0, 0.5], ["Ir", "2d", 0, 0.5, 0.5], ["Ir", "4g", 0.2458, 0.1242, 0], ["Ir", "4h", 0.0067, 0.7513, 0.5]]}}, "notes_on_the_results": {"notes": ["The VIr₃ in the mixture lies 19 meV per atom below a measured form, which is in space group Pm-3m (COD 1538096).", "No lower state came from starting with parallel or opposed spins."]}, "run_times": {"relaxation_and_ground_state": ["The learned potential PET-OMat, first guess at the structure, which DFT may not use (16 atoms): 5 s on 4 vCPUs (AMD EPYC).", "r²SCAN single point, 3 runs (16 atoms): from 18 s (160 k-points, light settings) to 35 s (48 k-points, spin-polarised) on 4 vCPUs (Intel Xeon), summing to 72 s.", "r²SCAN single point, 9 runs: from 8 s (16 atoms, 140 k-points, spin-polarised, light settings) to 25 s (32 atoms, 80 k-points, spin-polarised, light settings) on 16 vCPUs, summing to 2.2 min.", "r²SCAN relaxation, 2 runs (16 atoms): 15 s (180 k-points, 5 steps) and 27 s (420 k-points, 4 steps) on 16 vCPUs (Intel Xeon).", "r²SCAN single point with band energies (16 atoms, 210 k-points, bands at 195 k-points): 28 s on 16 vCPUs (Intel Xeon).", "r²SCAN single point with density of states (16 atoms, 108 k-points, 864-point k-mesh for the density of states): 23 s on 16 vCPUs (Intel Xeon).", "r²SCAN+SOC single point with density of states (16 atoms, 108 k-points, 864-point k-mesh for the density of states): 79 s on 16 vCPUs (Intel Xeon).", "Together these used 86 vCPU-minutes."]}}